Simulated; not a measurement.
{"formula": "C14H14O4", "space_group": "P2_1", "property": "relaxed structure and formation energy", "method": {"name": "r²SCAN+rVV10", "program": "dft", "known_error": "On molecular and organic crystals with hydrogen in our tests, none with a Hubbard U, it put 14 formation energies 0.1 eV per atom below their measured enthalpies, and made volumes 5% too small, on average. Its competing phases and elements may have used any of our builds. Put on one zero, their energies agreed within 0.13 meV per atom in nine of ten, but about one magnetic run in fifty ended in another state."}, "notes": ["The hull is built from a list of measured and predicted phases of these elements, in the same method. Most of those were relaxed by a learned potential and then loosely by DFT, which in a few left the potential's cell as it was.", "The formation energy leaves out zero-point energy, which matters with so much hydrogen.", "The cohesive energy is relative to free atoms, and not to free molecules.", "An organic compound can lie far above the hull and still keep, since its bonds change only over high barriers.", "The groups are judged by their atoms' distances, and leave out bonds to metals.", "A label such as C1 counts that element's sites, in the structure's order.", "The formation energy is relative to graphite, H₂ molecules and O₂ molecules.", "Our list of phases has no other structure of this formula, so none was compared.", "In a crystal of molecules, the gap in r²SCAN+rVV10 was typically 35 to 45% narrower than by G₀W₀ in our tests."], "values": {"formation_energy_eV_per_atom": -0.228, "energy_above_hull_meV_per_atom": 233, "cohesive_energy_eV_per_atom": 4.98, "band_gap_eV": 3.67, "gap_is_direct": false, "least_direct_gap_eV": 3.75, "density_g_per_cm3": 1.48, "volume_Å3_per_atom": 8.63, "magnetic_order": "none", "covalent_groups_of_non_metals_per_formula_unit": {"C14H14O4": 1}, "dimensions_of_bonding": 0, "is_polar": true, "nearest_neighbours_Å": {"C–H": 1.08, "C–O": 1.21, "C–C": 1.39}, "neighbours": {"C1": "2 H at 1.09 and 1.10 Å (107° apart), 1 O at 1.41 Å and 1 C at 1.51 Å (O–C–C 112°)", "C2": "1 O at 1.22 Å and 2 C at 1.49 and 1.51 Å", "C3, C5, C6, C9 and C10": "1 H at 1.08 to 1.09 Å and 2 C at 1.39 to 1.40 Å (C–C–C 120 to 121°)", "C4": "2 H at 1.09 and 1.10 Å (107° apart) and 2 C at 1.49 and 1.53 Å (C–C–C 114°)", "C7": "1 H at 1.09 Å, 2 O at 1.39 and 1.43 Å and 1 C at 1.54 Å", "C8 and C13": "1 H at 1.09 Å and 3 C at 1.50 to 1.56 Å", "C11": "3 C (1 at 1.39, 1 at 1.40 and 1 at 1.50 Å)", "C12": "1 H at 1.11 Å, 1 O at 1.21 Å and 1 C at 1.50 Å (O–C–C 125°)", "C14": "1 H at 1.10 Å, 1 O at 1.43 Å and 2 C at 1.50 and 1.56 Å", "H1, H2, H3, H4, H5, H6, H7, H8, H9, H10, H11, H12, H13 and H14": "1 C at 1.08 to 1.11 Å", "O1 and O4": "1 C at 1.21 to 1.22 Å", "O2 and O3": "2 C at 1.39 to 1.43 Å (107 to 111° apart)"}, "lowest_mixture_of_other_formulas": [{"formula": "C", "share_of_atoms": 0.391}, {"formula": "H2O", "space_group": "R-3", "share_of_atoms": 0.375, "formation_energy_eV_per_atom": -1.067, "structure_is_from": "the Materials Project"}, {"formula": "CH4", "space_group": "I-43m", "share_of_atoms": 0.234, "formation_energy_eV_per_atom": -0.258, "structure_is_from": "the Materials Project"}], "energy_above_that_mixture_meV_per_atom": 233}, "structure": {"cell": {"a": 9.129, "b": 5.851, "c": 10.353, "beta": 92.1}, "sites": [["C", "2a", 0.0053, -0.0036, 0.2962], ["C", "2a", 0.0188, 0.2743, 0.6337], ["C", "2a", 0.1484, 0.2241, 0.0251], ["C", "2a", 0.174, 0.1932, 0.6343], ["C", "2a", 0.2114, 0.0198, 0.9861], ["C", "2a", 0.2166, 0.3518, 0.1235], ["C", "2a", 0.2395, 0.6092, 0.6838], ["C", "2a", 0.2876, 0.3835, 0.6218], ["C", "2a", 0.3441, 0.9484, 0.0424], ["C", "2a", 0.3479, 0.2777, 0.1819], ["C", "2a", 0.414, 0.077, 0.1398], ["C", "2a", 0.4344, 0.8587, 0.3901], ["C", "2a", 0.4344, 0.3277, 0.6916], ["C", "2a", 0.4389, 0.5, 0.8067], ["H", "2a", 0.0475, 0.1248, 0.3657], ["H", "2a", 0.0466, 0.2833, 0.9796], ["H", "2a", 0.0891, 0.9703, 0.225], ["H", "2a", 0.1595, 0.915, 0.9111], ["H", "2a", 0.1673, 0.5096, 0.1558], ["H", "2a", 0.187, 0.0623, 0.5609], ["H", "2a", 0.1914, 0.1093, 0.7287], ["H", "2a", 0.2058, 0.7379, 0.6128], ["H", "2a", 0.3059, 0.4151, 0.5198], ["H", "2a", 0.3313, 0.7808, 0.3509], ["H", "2a", 0.3781, 0.4223, 0.8851], ["H", "2a", 0.3951, 0.7929, 0.009], ["H", "2a", 0.4008, 0.3754, 0.2593], ["H", "2a", 0.4377, 0.1533, 0.7295], ["O", "2a", 0.0838, 0.6656, 0.4134], ["O", "2a", 0.1232, 0.573, 0.7709], ["O", "2a", 0.359, 0.6926, 0.7563], ["O", "2a", 0.4344, 0.9637, 0.4908]], "relaxed_in": "r²SCAN+rVV10", "before_relaxation": {"source": "a measured one from the Crystallography Open Database", "space_group": "P2_1", "cell": {"a": 9.161, "b": 6.014, "c": 10.624, "beta": 92.07}, "sites": [["C", "2a", 0.0053, 0, 0.3006], ["C", "2a", 0.02, 0.2775, 0.6381], ["C", "2a", 0.1524, 0.2065, 0.0244], ["C", "2a", 0.1755, 0.1973, 0.6454], ["C", "2a", 0.2149, 0.006, 0.9901], ["C", "2a", 0.22, 0.3355, 0.1173], ["C", "2a", 0.2405, 0.6055, 0.684], ["C", "2a", 0.287, 0.3831, 0.6253], ["C", "2a", 0.3471, 0.9385, 0.0468], ["C", "2a", 0.3513, 0.2669, 0.1758], ["C", "2a", 0.4163, 0.0692, 0.1393], ["C", "2a", 0.4352, 0.8756, 0.3903], ["C", "2a", 0.4361, 0.3332, 0.6913], ["C", "2a", 0.4377, 0.4943, 0.8056], ["H", "2a", 0.0338, 0.1103, 0.3661], ["H", "2a", 0.0636, 0.2549, 0.9843], ["H", "2a", 0.0867, 0.9869, 0.2422], ["H", "2a", 0.1675, 0.9151, 0.9279], ["H", "2a", 0.1767, 0.4719, 0.1414], ["H", "2a", 0.1881, 0.0809, 0.5808], ["H", "2a", 0.1956, 0.1289, 0.7289], ["H", "2a", 0.2129, 0.7149, 0.6164], ["H", "2a", 0.3003, 0.404, 0.533], ["H", "2a", 0.3432, 0.8168, 0.3628], ["H", "2a", 0.3806, 0.4256, 0.8741], ["H", "2a", 0.3903, 0.8024, 0.0223], ["H", "2a", 0.3962, 0.3552, 0.2405], ["H", "2a", 0.4383, 0.1758, 0.7217], ["O", "2a", 0.0805, 0.6714, 0.4098], ["O", "2a", 0.122, 0.5759, 0.7671], ["O", "2a", 0.359, 0.685, 0.7574], ["O", "2a", 0.4404, 0.9784, 0.4877]]}}, "measured": ["Measured at 100 K: a = 9.161 Å, b = 6.014 Å, c = 10.624 Å and β = 92.07° (Orue et al., Chemical science, 2017; COD 1545175). The relaxed volume is 5.5% smaller. In the measured cell, the relaxed fractional coordinates put every atom but H within 0.13 Å of its measured place, and every H within 0.29 Å. A measured place of H is often rough, above all where it was found with X-rays, which hardly see H and put it too near the atom that it is bonded to."], "notes_on_the_results": {"notes": ["DFT reaches this structure both by itself and after a learned potential has taken the relaxation's first steps. No distortion of lower symmetry was looked for, except any that an order of spins or orbitals brings, so the crystal may be unstable against one.", "Its volume ends 6% smaller than in the measured structure from which it began. The calculation leaves out thermal and zero-point expansion.", "The strongest bonds, judged by their lengths, form separate C₁₄H₁₄O₄ groups, and the shortest contact between those is H–H at 1.98 Å. Between atoms other than H it is C–O at 2.86 Å.", "No moments survive from a start with parallel spins.", "The band gap is indirect, from the zone-boundary point k = (0.5, 0, −0.5) to the zone-boundary point k = (0, 0.5, 0.5). The least direct gap lies at the zone-boundary point k = (0.5, 0, 0). Here k is in the reciprocal axes of the conventional cell."]}, "run_times": {"relaxation_and_ground_state": ["The learned potential PET-MAD, first guess at the structure, which DFT may not use (64 atoms): 32 s on 4 vCPUs (AMD EPYC).", "r²SCAN+rVV10 single point, 2 runs (64 atoms, 18 k-points, spin-polarised): 16 s each on 16 vCPUs (Intel Xeon).", "r²SCAN+rVV10 relaxation, 4 runs (64 atoms): from 15 s (12 k-points, 7 steps) to 44 s (18 k-points, 15 steps) on 16 vCPUs (Intel Xeon), summing to 1.9 min.", "r²SCAN+rVV10 single point with band energies, 3 runs (64 atoms, 18 k-points): from 33 s (bands at 54 k-points) to 41 s (bands at 68 k-points) on 16 vCPUs (Intel Xeon), summing to 1.8 min.", "Together these used 69 vCPU-minutes."]}}